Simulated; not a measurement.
{"formula": "Tb3CoGaS7", "space_group": "P6_3", "property": "a calculation that gave no result", "of": {"calculation": "the dielectric response"}, "method": {"name": "the dielectric response, for the crystal as relaxed in r²SCAN", "program": "our DFT code"}, "notes": ["Perturbation theory here doesn't take r²SCAN with spin. So this calculation moves atoms for the vibrations and the Born charges, and takes the electronic permittivity from HSE06, or failing that from PBEsol. It also repeats the whole in PBEsol, for comparison.", "The remaining notes are on the crystal's structure and ground state.", "Tb is calculated as trivalent, with its 4f electrons held in the core, so their moment and levels are left out. Its PAW file is pslibrary's, regenerated with an added f projector that was set by agreement with VASP.", "r²SCAN can choose the wrong magnetic order, or give one to a crystal that really has none."], "caution": "The crystal's structure or ground state is in some doubt; see the notes after the results.", "structure": {"cell": {"a": 9.619, "c": 6.15}, "sites": [["Tb", "6c", 0.1561, 0.3769, 0], ["Co", "2a", 0, 0, 0.1747], ["Ga", "2b", "1/3", "2/3", 0.5739], ["S", "2b", "1/3", "2/3", 0.2093], ["S", "6c", 0.0885, 0.5673, 0.7301], ["S", "6c", 0.1021, 0.2351, 0.4094]], "relaxed_in": "r²SCAN", "starting_structure": "a measured one from the Crystallography Open Database"}, "ground_state": {"method": "r²SCAN", "program": "our DFT code", "energy_above_hull_meV_per_atom": 24, "magnetic_order_without_4f_moments": "antiferromagnetic", "kind_of_order_is_decided_in_this_method": false}, "notes_on_the_results": {"notes": ["It was stopped before it finished.", "The remaining notes are on the crystal's structure and ground state.", "In its magnetic order, a distortion shifts atoms by up to 0.02 Å, which is averaged out in the structure that is given.", "Without a U, the gap in r²SCAN of a compound with moments on an open d shell can be several times too narrow."]}, "run_times": {"this_calculation": ["Our DFT code, r²SCAN finite-difference Γ-point phonons with their ground state, unfinished (48 atoms, 40 k-points, spin-polarised): 8.5 h on 16 vCPUs (AMD EPYC)."]}}